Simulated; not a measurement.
{"formula": "SrGa2O4", "space_group": "P2_1/c", "property": "electronic permittivity and Born charges", "method": {"name": "HSE06 perturbation theory, with the ions held, on the structure from r²SCAN", "program": "dft", "known_error": "In our tests of HSE06 on 19 crystals without moments, the electronic permittivity was typically 2% from the measured one, and at worst 35% too low."}, "notes": ["Those differ slightly, which adds to the error of any difference between the runs, and can by itself fail a check.", "The indices and the reflectance, at normal incidence, hold well below the gap and above the vibrations, and the polarisability is by Clausius and Mossotti's relation. A single permittivity is a mean over directions, and the single index and the reflectance follow from the mean electronic permittivity. The principal indices are listed lowest first, and the birefringence is their spread.", "Tensors have x along a and y in the plane of a and b, and a Born tensor is that of the atom at its site's listed position, with a row for each direction of the field. An element's sites are numbered in the structure's order.", "The structure's stability wasn't tested in HSE06.", "The remaining notes are on the crystal's structure and ground state.", "The gap in r²SCAN is typically 20 to 30% too narrow, by our tests."], "caution": "Some of these results are doubtful; see the notes after them.", "structure": {"cell": {"a": 8.387, "b": 8.99, "c": 10.687, "beta": 93.98}, "sites": [["Sr", "4e", 0.0041, 0.2119, 0.3692], ["Sr", "4e", 0.4639, 0.7374, 0.151], ["Ga", "4e", 0.1777, 0.0559, 0.1402], ["Ga", "4e", 0.2201, 0.5645, 0.3697], ["Ga", "4e", 0.2945, 0.1078, 0.6206], ["Ga", "4e", 0.3043, 0.5948, 0.8901], ["O", "4e", 0.0212, 0.0114, 0.8203], ["O", "4e", 0.1524, 0.2439, 0.076], ["O", "4e", 0.2173, 0.5647, 0.0419], ["O", "4e", 0.2261, 0.7495, 0.2926], ["O", "4e", 0.2594, 0.5859, 0.5395], ["O", "4e", 0.2829, 0.0792, 0.2983], ["O", "4e", 0.3516, 0.0585, 0.7859], ["O", "4e", 0.4903, 0.161, 0.5669]], "relaxed_in": "r²SCAN", "starting_structure": "a calculated one from the Materials Project"}, "values": {"electronic_permittivity": 3.03, "refractive_index": 1.74, "principal_refractive_indices": [1.722, 1.746, 1.758], "birefringence": 0.037, "reflectance_below_the_gap": 0.073, "electronic_polarisability_Å3_per_formula_unit": 9.69, "electronic_permittivity_tensor": [[2.97, 0, 0.01], [0, 3.05, 0], [0.01, 0, 3.09]], "born_charges_e": [{"site": "Sr1", "mean": 2.49, "tensor": [[2.54, 0.07, 0.16], [0.01, 2.43, 0.02], [0.13, 0.07, 2.51]]}, {"site": "Sr2", "mean": 2.48, "tensor": [[2.56, -0.04, 0.06], [-0.06, 2.42, 0.26], [0.11, 0.22, 2.45]]}, {"site": "Ga1", "mean": 2.67, "tensor": [[2.5, 0.23, -0.02], [-0.17, 2.74, -0.15], [0.02, 0.21, 2.76]]}, {"site": "Ga2", "mean": 2.7, "tensor": [[2.56, 0.18, -0.16], [-0.06, 2.68, -0.07], [-0.24, 0.24, 2.86]]}, {"site": "Ga3", "mean": 2.68, "tensor": [[2.65, -0.07, -0.2], [-0.26, 2.75, -0.13], [0.11, 0.1, 2.63]]}, {"site": "Ga4", "mean": 2.67, "tensor": [[2.51, 0.15, 0.28], [0, 2.7, -0.26], [0.01, 0.08, 2.81]]}, {"site": "O1", "mean": -1.96, "tensor": [[-2.55, 0.04, 0], [0.08, -1.83, -0.08], [0.04, -0.09, -1.49]]}, {"site": "O2", "mean": -1.94, "tensor": [[-1.63, -0.46, -0.26], [-0.36, -2.42, 0.16], [-0.23, 0.2, -1.78]]}, {"site": "O3", "mean": -1.97, "tensor": [[-1.77, 0.14, 0.23], [0.15, -1.99, 0.24], [0.21, 0.28, -2.17]]}, {"site": "O4", "mean": -1.99, "tensor": [[-1.68, -0.39, -0.15], [-0.26, -2.4, -0.05], [-0.11, -0.06, -1.88]]}, {"site": "O5", "mean": -1.93, "tensor": [[-1.54, -0.34, 0.05], [-0.32, -1.8, 0.19], [0.08, 0.17, -2.46]]}, {"site": "O6", "mean": -1.96, "tensor": [[-1.77, 0.01, -0.44], [0.04, -1.92, 0.28], [-0.37, 0.27, -2.2]]}, {"site": "O7", "mean": -1.95, "tensor": [[-1.78, -0.47, 0.32], [-0.41, -1.93, 0.26], [0.11, 0.27, -2.15]]}, {"site": "O8", "mean": -1.97, "tensor": [[-2.6, -0.03, 0.14], [-0.08, -1.42, 0.09], [0.14, 0.1, -1.89]]}]}, "ground_state": {"method": "r²SCAN", "program": "dft", "energy_above_hull_meV_per_atom": 0, "magnetic_order": "none"}, "notes_on_the_results": {"notes": ["The field's k-mesh was a little too coarse. So HSE06's response is corrected by two thirds of the change that r²SCAN shows from that mesh to a converged one, since HSE06's electronic permittivity changed by about that share in our tests. Uncorrected, the mean electronic permittivity is 3.02."]}, "run_times": {"this_property": ["HSE06 single point (56 atoms, 4 k-points): 36 s on 16 vCPUs (AMD EPYC).", "HSE06 DFPT permittivity and Born charges with their ground state (56 atoms, 4 k-points): 28 min on 32 vCPUs (AMD EPYC).", "r²SCAN DFPT permittivity and Born charges with their ground state (56 atoms, 4 k-points): 4.3 min on 16 vCPUs (AMD EPYC).", "r²SCAN DFPT permittivity and Born charges with their ground state (56 atoms, 12 k-points, further k-points of its own for the field's response): 93 s on 16 vCPUs (AMD EPYC).", "Together these used 17 vCPU-hours."]}}